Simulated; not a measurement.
{"formula": "Hf4InC2Se", "space_group": "P-6m2", "property": "optical response and colour of a metal", "method": {"name": "r²SCAN", "program": "dft", "known_error": "In our tests on 21 metals, its reflectance near 633 nm missed the measured one by 4 percentage points in the median, but by 19 to 28 in copper, TiN and AuAl₂, and in an earlier test by 38 in VN."}, "notes": ["The spectrum is that of independent particles, without local fields or spin–orbit coupling. The free electrons' damping isn't calculated, but taken as 0.1 eV. The transitions between bands are smeared by 0.1 eV, and their lifetimes, which would smooth peaks and dips, are left out.", "A reflectance is a flat surface's at normal incidence, and the colour is that of its mirror reflection in daylight. They and ε are means over polarisations. The film is free-standing and has that mean ε, and the sunlight is AM1.5G. The sphere is far smaller than the wavelength, and a value for a range is a mean over photon energy.", "The lowest plasmon is taken as the first energy at which ε₁ rises through zero with an ε₂ under 2, or under 5 if that zero is sharp. The strongest peak of energy loss can lie far higher. Over 8 eV ε₁ often grazes zero, so the plasmon can be many eV wide, and another zero could have counted. Its energy hasn't been tested against measurement."], "structure": {"cell": {"a": 3.373, "c": 13.586}, "sites": [["Hf", "2g", 0, 0, 0.3571], ["Hf", "2h", "1/3", "2/3", 0.1806], ["In", "1a", 0, 0, 0], ["C", "2i", "2/3", "1/3", 0.2689], ["Se", "1d", "1/3", "2/3", 0.5]], "relaxed_in": "r²SCAN", "starting_structure": "a calculated one from the Open Quantum Materials Database"}, "values": {"unscreened_plasma_energy_of_free_electrons_eV": 3.22, "least_unscreened_plasma_energy_over_polarisations_eV": 2.0, "polarisation_of_plasmon_and_onset": "across c", "lowest_plasmon_eV": 19.24, "interband_onset_eV": null, "reflectance_percent": {"450 nm": 43, "550 nm": 47, "633 nm": 47, "650 nm": 48}, "permittivity_at_633_nm": {"ε1": 3.9, "ε2": 16}, "interband_ε2": {"0.5 eV": 41, "0.75 eV": 32, "1 eV": 31, "1.25 eV": 28, "1.5 eV": 19, "2 eV": 16, "3 eV": 9.3, "5 eV": 8.6}, "colour_CIELAB": {"L*": 75, "a*": -2, "b*": 5, "C*": 5}, "sunlight_absorbed_by_an_opaque_piece_percent": 48, "daylight_through_a_10_nm_film_percent": 29, "width_of_hyperbolic_range_eV": 0.0, "absorption_of_a_small_sphere_in_water_um2_per_um3": {"400 to 700 nm": 17, "700 to 1350 nm": 5.6}, "mean_interband_ε2_from_800_to_2500_nm": 30}, "ground_state": {"method": "r²SCAN", "program": "dft", "energy_above_hull_meV_per_atom": 4, "magnetic_order": "none"}, "notes_on_the_results": {"notes": ["The free electrons' plasma energy is 3.22 eV (3.7 across c and 2.0 along c). The plasmon is given for light polarised across c, where the crystal conducts best. That polarisation's ε₁ first rises through zero at 0.78 eV, but with an ε₂ of 37 that is too damped to count as a plasmon. The lowest zero that is sharp, or has little loss, is the plasmon at 19.24 eV.", "Up to 8 eV, the mean ε₂ of the transitions between bands has local peaks of 42 at 0.5 eV and 12 at 4.4 eV. For light polarised across c, the ε₂ of the transitions between bands is already over 1 at 0.3 eV, the lowest energy that is looked at, so no onset is given. A clear window, in which it stays under 1 just above the plasmon, is looked for only where the plasmon lies under 5 eV.", "At 633 nm, depending on the polarisation, it reflects 49% across c and 43% along c, a contrast of 6 points.", "The absorption of a small sphere of it in water has no strong, clear peak between 0.5 and 5 eV, but rises to 44 μm² per μm³ by 5 eV. The sphere's plasmon needs ε₁ near −3.5 and a small ε₂.", "From 2.10 eV to 2.84 eV, ε₁ is negative for one polarisation and positive for another, and that is the widest of several such stretches. But to count as hyperbolic it has to be larger in size than ε₂ in both, and no such range is 0.05 eV wide. Within that stretch it comes nearest at 2.56 eV, where ε is −1.7 + 12i across c and 5.1 + 15i along c."]}, "run_times": {"this_property": ["r²SCAN single point with independent-particle optics (8 atoms, 676 k-points, 132 bands, k·p interpolation between the k-points): 1.8 min on 4 vCPUs (AMD EPYC)."]}}